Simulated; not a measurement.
{"title": "Selective deposition: binding and first reactions of HexSH [hexanethiol] on amorphous SiO₂ with 4.1 OH per nm²", "notation": "A star marks what is bound to the surface.", "series": [{"series": "Selective deposition: HexSH [hexanethiol] on each surface", "what_changes": "the surface"}, {"series": "Selective deposition: each inhibitor on amorphous SiO₂ with 4.1 OH per nm²", "what_changes": "the inhibitor"}], "method": {"slab": "The slab was cut from a glass that the learned potential PET-MAD-S 1.6 quenched from the melt, and that r²SCAN+rVV10 relaxed to zero stress. Its lower part is held, and the cut bonds there are capped with H or OH. That potential chose which silanols to condense, and annealed the top, and r²SCAN+rVV10 then chose among several forms. For this record DFT relaxed all but the 34 held atoms of the slab's 101 (Si₂₉H₁₂O₆₀), in a periodic cell of 12.05 by 12.04 Å at 91° (1.45 nm²) that is 32.5 Å high.", "dft": "Plane-wave PAW DFT, with a cutoff of 540 eV (around which the plane waves fade out), the Γ point alone, Gaussian smearing of 0.01 eV and a dipole correction. Each gas is one molecule in a box, at the same cutoff. Structures were converged on r²SCAN+rVV10's own forces, to 0.03 eV/Å unless a doubt says otherwise, by our optimiser, in which a learned potential only chooses the next point. Each energy is then a single point with a search for lower electronic states, magnetic ones included. The values in HSE06-D3(BJ), optB88-vdW, rev-vdW-DF2 and ωB97M-V are such single points on r²SCAN+rVV10's structures, and not those methods' own minima or saddles.", "search_for_poses": "Poses of the whole molecule were proposed by the learned potential PET-MAD-S 1.6.0 and another learned potential, from 240 starts and by brief heating. DFT relaxed 6 of the lowest. The bound state is the lowest that stayed whole, of those and of the reactions' own starts, and a lower one may exist.", "search_for_reactions": "The sorts of reaction were chosen by rule, from the molecule's groups and the face's sites. Each was searched with the potential PET-MAD (PET-MAD-S 1.6, learned from r²SCAN without spin), with D3(BJ) added, from many docked starts at a few sites of each kind and from the lowest poses, by climbing from half-made bonds and by driving them. A second search with a learned potential proposed further paths. DFT followed the likeliest paths of the likeliest sorts, going by their tops and by how firmly their products are held. A product is its own path's, and a lower one may lie at another site. A saddle has a negative curvature in DFT, and was followed down on both sides. No barrier was searched for between the gas, the bound state and a path's own start. A lower path, or another reaction altogether, may exist.", "warnings": "The optimiser's points go through the program's interface for dynamics, which can warn of a trajectory's energy whenever the search jumps to an unrelated structure. A real change of electronic state at a given structure shows against its single point, and is then listed as a doubt.", "states": "All of these are r²SCAN+rVV10's, unless a key names another method. An atom's number is its place in the cell, and a bonded neighbour is any atom within about 1.3 times the sum of the covalent radii, which at a saddle can be a mere contact. Energies count from the surface before the step, with any arriving gas far away. An imaginary wavenumber is from DFT's curvature along a direction that the optimiser's model gave, so its size is a lower limit. A slab's gap and edges are those of the whole thin slab at its k-points, surface states and underside included, so they aren't the material's own. Where a molecule has no bound empty level, its LUMO is a state of its box. The dipole is the whole cell's, and is positive where its positive end is on top. Lists of vibrations hold the other atoms still, and so can give a smaller imaginary one. Positions are those of the molecule and the atoms that hold it, with the vacuum along +z."}, "known_errors": ["This method's transition states missed our check against measurements: r²SCAN+rVV10 put 18 of 19, mostly of small molecules on silicon and metals, lower against the gas than experiments do, and was off by 0.38 eV on average (76% of their mean size, or 3.7 decades in a rate at 250 °C), and rev-vdW-DF2 by 0.30 eV (59%). A second check judged r²SCAN+rVV10's mean errors by pass marks that we fixed beforehand. Its measurements are mostly of small molecules, and its desorptions mostly of weakly bound ones, near 200 K. The 55 free-energy barriers to desorption from metals were 22% off, mostly too high, which passes, but is no better than guessing one value for all (rev-vdW-DF2 was 30% off, mostly too low, and misses). Without Au and Ag r²SCAN+rVV10's error is 32%, which would miss. The 31 on bare oxides and graphite were 18% off, which passes (rev-vdW-DF2 was 29% off, and misses). The 20 prefactors of desorption were 1.5 decades off, mostly too high, which only just passes, but is no better than guessing one value for all. The 16 free-energy barriers to a first reaction on metals were 26% off, mostly too low, which misses (rev-vdW-DF2 was 26% off, mostly too low, and misses). The 14 free-energy barriers to a layer's decomposition on metals were 51% off, mostly too high, which misses, and is no better than guessing one value for all (rev-vdW-DF2 was 50% off, and misses). The worst was four times too high, in a perfect layer that left its fragments no free site, and 3 more layers gave no value. The 10 chances that a precursor reacts at a collision were 4.2 decades off, too high in 8, which misses, and is no better than guessing one value for all (rev-vdW-DF2 was 4.0 decades off, too high in 8, and misses). About half of those references are our estimates from the dose that saturates a face, whereas the calculation is for its best site. The 12 chances that H₂ or CH₄ reacts at a collision with a metal were 1.6 decades off, too high in 12, which passes (rev-vdW-DF2 was 1.0 decades off, too high in 10, and passes). The 43 full layers' densities were 27% off, which misses. On metals the outcome was right for 42 of 43 molecules that react on heating, and 18 of 27 that leave whole, which misses. Another 5 of its slowest cases hadn't ended. No rate was checked for a precursor of Mo, Ru or Hf, on a native oxide, or for any precursor on a layer.", "In r²SCAN+rVV10, 39 bound states moved by 0.02 eV on average (1% of the binding), and by 0.2 eV at most. The tops of 34 fastest reactions moved by 0.11 eV (11% of the barrier): four were lower by 0.1 to 0.5 eV, and three were higher, the worst by 0.8 and 1.2 eV. Once a slower reaction's top fell by 0.5 eV, which made it the fastest. Both searches share their potentials and their rules for sites, so they can miss the same path.", "Outside the rates, energies are electronic ones, extrapolated to no smearing, with no zero-point, thermal or entropy terms and no spin–orbit coupling. They hold for this slab and coverage, and the slab's size wasn't varied for this case.", "The face is one ideal slab, without steps, defects or impurities other than any that its description names, and it carries one such molecule in each cell.", "These are calculated steps on ideal slabs, and no forecast of whether or where a film grows, even where the methods agree. A rule that we built on such steps called 22 of 50 published cases of selective deposition rightly (44%), where always saying “no selectivity” gets 25.", "The SiO₂ slab isn't in its lowest form. The values here count from the slab as it was prepared, unless they say otherwise."], "doubts": ["This is one patch of 1.5 nm² of one glass, whose sites differ from each other and from other patches'. It has strained small rings, and hollows about 5 Å deep."], "binding": {"value": {"quantity": "adsorption energy, which is negative where it binds. With its sign turned it's the barrier to desorption, if none lies in the way of adsorption", "eV": {"r²SCAN+rVV10": -1.04, "HSE06-D3(BJ)": -1.16, "optB88-vdW": -1.29, "rev-vdW-DF2": -0.99, "ωB97M-V": -1.05}, "agreement": "The slab's 5 methods with dispersion agree on the sign, and span 0.30 eV, or 29% of r²SCAN+rVV10's value."}, "relaxed_poses_above_the_lowest_in_r²SCAN+rVV10_eV": "0.00, 0.00, 0.07, 0.11, 0.16, 0.25. These are the relaxations' own energies, before any search for a lower magnetic state.", "held_by": "2 hydrogen bonds between its S and the face's H", "shortest_distances_Å": {"its S to the face's H": 2.21}, "states": {"the surface alone": {"bonded_neighbours_Å": {"H93": "O92 0.96", "H101": "O100 0.96"}, "bader_charges_e": {"H93": 0.61, "H101": 0.62}, "gap_eV": {"r²SCAN+rVV10": 6.22, "HSE06-D3(BJ)": 7.34}, "band_edges_from_the_vacuum_eV": {"r²SCAN+rVV10": {"highest_filled": -8.15, "lowest_empty": -1.93}, "HSE06-D3(BJ)": {"highest_filled": -9.09, "lowest_empty": -1.75}}, "dipole_e_Å": -0.49}, "the free molecule": {"bonded_neighbours_Å": {"S108": "H122 1.34, C107 1.82"}, "bader_charges_e": {"S108": 0.0}, "homo_lumo_gap_eV": {"r²SCAN+rVV10": 5.42, "HSE06-D3(BJ)": 5.8}}, "the bound molecule": {"bonded_neighbours_Å": {"H93": "O92 0.97", "H101": "O100 0.97", "S108": "H122 1.34, C107 1.83"}, "bader_charges_e": {"H93": 0.62, "H101": 0.62, "S108": -0.08, "sum over the atoms from the gas": 0.1}, "gap_eV": {"r²SCAN+rVV10": 5.09, "HSE06-D3(BJ)": 5.9}, "dipole_e_Å": -0.61}}, "vibrations": {"method": "r²SCAN+rVV10, harmonic, with imaginary wavenumbers written as negative", "moving_atoms": "C6H14S", "zero_point_energy_less_the_reactants_eV": 0.04, "wavenumbers_per_cm": [3110, 3098, 3087, 3069, 3056, 3050, 3033, 3019, 3015, 3012, 3004, 2992, 2986, 2679, 1501, 1493, 1486, 1469, 1468, 1466, 1461, 1397, 1383, 1373, 1364, 1330, 1323, 1311, 1279, 1268, 1224, 1198, 1138, 1110, 1085, 1076, 1052, 975, 960, 904, 890, 828, 810, 769, 732, 635, 478, 402, 384, 342, 268, 248, 221, 164, 140, 126, 98, 87, 75, 58, 53, 39, 35]}, "positions_Å": "O92 -0.95 0.75 15.87; H93 -0.15 1.29 15.97; O100 -0.90 5.32 15.86; H101 -0.12 4.75 15.98; C102 4.67 7.94 17.70; C103 4.06 7.19 16.53; C104 4.36 5.69 16.55; C105 3.85 5.00 15.29; C106 4.02 3.49 15.28; C107 3.12 2.72 16.24; S108 1.33 2.93 15.88; H109 4.43 9.01 17.65; H110 5.76 7.84 17.69; H111 4.30 7.56 18.65; H112 4.42 7.61 15.59; H113 2.97 7.32 16.54; H114 5.45 5.54 16.63; H115 3.92 5.25 17.45; H116 4.36 5.42 14.42; H117 2.79 5.24 15.16; H118 5.05 3.24 15.57; H119 3.87 3.09 14.27; H120 3.33 1.65 16.21; H121 3.23 3.06 17.27; H122 1.41 2.76 14.55"}, "reactions": [{"sort": "condensation of its S–H with the face's O–H group", "equation": "OH* + HexSH → C₆H₁₃S* + H₂O", "reacting_bonds": {"where_the_path's_search_began": "in place of an OH bonded to one Si", "bonds_to_form": ["H122–O94", "Si72–S108"], "bonds_to_break": ["S108–H122", "Si72–O94"]}, "outcome": "Two saddles were found on the path. The product has a lower form, which a learned potential found and DFT relaxed, and the way to it wasn't calculated.", "values": [{"quantity": "barrier, from the bound molecule to the highest saddle", "eV": {"r²SCAN+rVV10": 1.53, "HSE06-D3(BJ)": 1.52, "optB88-vdW": 1.48, "rev-vdW-DF2": 1.42, "ωB97M-V": 1.59}, "agreement": "The slab's 5 methods with dispersion span 0.17 eV, or 11% of r²SCAN+rVV10's value."}, {"quantity": "energy of the highest saddle, from the reactants apart", "eV": {"r²SCAN+rVV10": 0.49, "HSE06-D3(BJ)": 0.35, "optB88-vdW": 0.19, "rev-vdW-DF2": 0.43, "ωB97M-V": 0.54}, "agreement": "The slab's 5 methods with dispersion agree on the sign, and span 0.35 eV, or 71% of r²SCAN+rVV10's value."}, {"quantity": "reaction energy with all the products on the surface, from the reactants apart", "eV": {"r²SCAN+rVV10": -0.04, "HSE06-D3(BJ)": -0.21, "optB88-vdW": -0.28, "rev-vdW-DF2": -0.05, "ωB97M-V": -0.07}, "agreement": "The slab's 5 methods with dispersion agree on the sign, and span 0.24 eV, about a value near zero."}, {"quantity": "reaction energy with the by-product in the gas, from the reactants apart", "eV": {"r²SCAN+rVV10": 0.34, "HSE06-D3(BJ)": 0.15, "optB88-vdW": 0.1, "rev-vdW-DF2": 0.29, "ωB97M-V": 0.29}, "agreement": "The slab's 5 methods with dispersion agree on the sign, and span 0.24 eV, or 71% of r²SCAN+rVV10's value."}, {"quantity": "the same, with the product in its settled form", "eV": {"r²SCAN+rVV10": 0.23, "HSE06-D3(BJ)": 0.01, "optB88-vdW": -0.02, "rev-vdW-DF2": 0.17, "ωB97M-V": 0.19}, "agreement": "The slab's 5 methods with dispersion lie on both sides of zero, and span 0.25 eV, or 109% of r²SCAN+rVV10's value."}, {"quantity": "desorption energy of the by-product, which includes the surface's relaxation afterwards, with no barrier searched for", "eV": {"r²SCAN+rVV10": 0.38, "HSE06-D3(BJ)": 0.36, "optB88-vdW": 0.39, "rev-vdW-DF2": 0.35, "ωB97M-V": 0.36}, "agreement": "The slab's 5 methods with dispersion agree on the sign, and span 0.04 eV, or 11% of r²SCAN+rVV10's value."}], "notes": ["Where two minima follow each other on the path, the saddle between them wasn't located. They can differ in conformation or in bonding."], "states": [{"state": "the path's start", "is": "a minimum", "energy_eV": -0.8, "lengths_Å": {"H122–O94": 3.3, "Si72–S108": 3.64, "S108–H122": 1.34, "Si72–O94": 1.6}, "bonded_neighbours_Å": {"Si72": "O94 1.60, O96 1.63, O60 1.64, O70 1.64", "O94": "H95 0.97, Si72 1.60", "S108": "H122 1.34, C107 1.82", "H122": "S108 1.34"}, "bader_charges_e": {"Si72": 3.34, "O94": -1.49, "S108": 0.0, "H122": -0.04, "sum over the atoms from the gas": 0.05}, "gap_eV": {"r²SCAN+rVV10": 3.9, "HSE06-D3(BJ)": 4.7}, "dipole_e_Å": -0.4}, {"state": "saddle 1", "is": "a saddle", "energy_eV": 0.4, "lengths_Å": {"H122–O94": 1.14, "Si72–S108": 2.46, "S108–H122": 1.72, "Si72–O94": 1.75}, "angles_deg": {"S108–H122–O94": 133, "Si72–O94–H122": 92, "H122–S108–Si72": 58, "O94–Si72–S108": 75}, "imaginary_wavenumber_per_cm": 645, "bonded_neighbours_Å": {"Si72": "O96 1.65, O60 1.65, O70 1.70, O94 1.75, S108 2.46", "O94": "H95 0.99, H122 1.14, Si72 1.75", "S108": "H122 1.72, C107 1.83, Si72 2.46", "H122": "O94 1.14, S108 1.72"}, "bader_charges_e": {"Si72": 3.27, "O94": -1.39, "S108": -0.58, "H122": 0.52}, "gap_eV": {"r²SCAN+rVV10": 4.3, "HSE06-D3(BJ)": 5.08}, "dipole_e_Å": -0.34}, {"state": "intermediate 1", "is": "a minimum", "energy_eV": 0.33, "lengths_Å": {"H122–O94": 1.0, "Si72–S108": 2.29, "S108–H122": 2.11, "Si72–O94": 1.83}}, {"state": "intermediate 2", "is": "a minimum", "energy_eV": 0.44, "lengths_Å": {"H122–O94": 0.98, "Si72–S108": 2.2, "S108–H122": 2.88, "Si72–O94": 1.92}}, {"state": "saddle 2", "is": "a saddle", "energy_eV": 0.49, "lengths_Å": {"H122–O94": 0.98, "Si72–S108": 2.16, "S108–H122": 2.88, "Si72–O94": 2.25}, "angles_deg": {"S108–H122–O94": 80, "Si72–O94–H122": 108, "H122–S108–Si72": 63, "O94–Si72–S108": 81}, "imaginary_wavenumber_per_cm": 91, "bonded_neighbours_Å": {"Si72": "O96 1.64, O60 1.67, O70 1.70, O94 2.25, S108 2.16", "O94": "H95 0.96, H122 0.98, Si72 2.25", "S108": "C107 1.83, Si72 2.16", "H122": "O94 0.98"}, "bader_charges_e": {"Si72": 3.18, "O94": -1.22, "S108": -0.73, "H122": 0.64}, "gap_eV": {"r²SCAN+rVV10": 3.99, "HSE06-D3(BJ)": 4.78}, "dipole_e_Å": -0.31}, {"state": "the path's end", "is": "a minimum", "energy_eV": -0.04, "lengths_Å": {"H122–O94": 0.97, "Si72–S108": 2.09, "S108–H122": 2.99, "Si72–O94": 4.26}, "bonded_neighbours_Å": {"Si72": "O60 1.63, O96 1.63, O70 1.65, S108 2.09", "O94": "H95 0.96, H122 0.97", "S108": "C107 1.84, Si72 2.09", "H122": "O94 0.97"}, "bader_charges_e": {"Si72": 3.21, "O94": -1.18, "S108": -0.81, "H122": 0.6}, "gap_eV": {"r²SCAN+rVV10": 4.49, "HSE06-D3(BJ)": 5.27}, "dipole_e_Å": -0.39}, {"state": "the surface after the step", "is": "a minimum", "lengths_Å": {"Si72–S108": 2.09}, "bonded_neighbours_Å": {"Si72": "O60 1.63, O96 1.63, O70 1.65, S108 2.09", "S108": "C107 1.84, Si72 2.09"}, "bader_charges_e": {"Si72": 3.22, "S108": -0.79}, "gap_eV": {"r²SCAN+rVV10": 4.6, "HSE06-D3(BJ)": 5.38}, "band_edges_from_the_vacuum_eV": {"r²SCAN+rVV10": {"highest_filled": -6.22, "lowest_empty": -1.62}, "HSE06-D3(BJ)": {"highest_filled": -6.78, "lowest_empty": -1.4}}, "dipole_e_Å": -0.24}, {"state": "the leaving gas", "is": "a molecule of H₂O", "lengths_Å": {"H122–O94": 0.96}, "bonded_neighbours_Å": {"O94": "H95 0.96, H122 0.96", "H122": "O94 0.96"}, "bader_charges_e": {"O94": -1.14, "H122": 0.57}, "homo_lumo_gap_eV": {"r²SCAN+rVV10": 7.22, "HSE06-D3(BJ)": 7.97}}, {"state": "the settled product", "bonded_neighbours_Å": {"Si72": "O96 1.61, O70 1.63, O60 1.63, S108 2.12", "S108": "C107 1.84, Si72 2.12"}, "bader_charges_e": {"Si72": 3.22, "S108": -0.79}, "gap_eV": {"r²SCAN+rVV10": 5.05, "HSE06-D3(BJ)": 5.84}, "dipole_e_Å": -0.09}], "vibrations_at_its_top": {"method": "r²SCAN+rVV10, harmonic, with imaginary wavenumbers written as negative", "moving_atoms": "C6H17O3SSi", "zero_point_energy_less_the_reactants_eV": 0.1, "wavenumbers_per_cm": [3790, 3717, 3561, 3553, 3119, 3096, 3066, 3062, 3056, 3045, 3036, 3030, 2997, 2995, 2988, 2971, 2944, 1635, 1502, 1494, 1486, 1476, 1469, 1467, 1465, 1394, 1386, 1374, 1364, 1335, 1319, 1308, 1281, 1266, 1221, 1183, 1151, 1117, 1100, 1081, 1066, 1033, 1022, 966, 943, 898, 890, 880, 825, 768, 759, 732, 720, 671, 655, 646, 548, 503, 476, 411, 402, 391, 377, 348, 320, 308, 279, 257, 251, 238, 213, 194, 180, 174, 158, 144, 128, 95, 72, 71, 55, 46, 27, -73]}, "positions_Å": {"saddle 2": "O60 7.99 6.02 13.15; O70 9.57 7.07 14.74; Si72 8.06 6.30 14.80; O94 7.88 7.99 16.28; H95 8.76 8.38 16.35; O96 8.44 5.01 15.75; C102 2.54 1.33 16.18; C103 2.42 2.78 15.76; C104 3.33 3.71 16.56; C105 3.15 5.17 16.17; C106 4.02 6.15 16.96; C107 5.52 6.01 16.74; S108 5.91 6.34 14.98; H109 1.95 0.66 15.54; H110 2.22 1.18 17.22; H111 3.58 0.98 16.11; H112 1.38 3.11 15.87; H113 2.66 2.88 14.69; H114 3.14 3.58 17.63; H115 4.37 3.40 16.39; H116 2.10 5.46 16.33; H117 3.34 5.30 15.10; H118 3.83 6.02 18.03; H119 3.73 7.18 16.71; H120 6.07 6.72 17.36; H121 5.86 5.00 16.99; H122 7.32 8.68 15.88", "the surface after the step": "O60 8.02 5.96 13.06; O70 9.65 7.01 14.84; Si72 8.31 6.06 14.66; O96 8.75 4.62 15.29; C102 2.45 2.80 15.66; C103 2.49 4.24 16.18; C104 3.85 4.64 16.75; C105 3.92 6.12 17.10; C106 5.19 6.53 17.85; C107 6.50 6.11 17.19; S108 6.54 6.81 15.49; H109 1.47 2.55 15.25; H110 2.69 2.09 16.45; H111 3.18 2.66 14.86; H112 1.74 4.37 16.97; H113 2.25 4.93 15.36; H114 4.07 4.02 17.63; H115 4.62 4.39 16.01; H116 3.06 6.38 17.72; H117 3.83 6.71 16.19; H118 5.18 6.08 18.85; H119 5.19 7.61 18.00; H120 7.35 6.48 17.76; H121 6.55 5.02 17.12"}}, {"sort": "scission of its S–H bond", "equation": "HexSH → C₆H₁₃S* + H*, by S–H scission, opening one of the face's Si–O bonds", "reacting_bonds": {"where_the_path's_search_began": "with the molecule's H brought to an O atom bonded to two Si, and its S to a Si atom bonded to four O, across the bond between those", "bonds_to_form": ["H122–O80", "S108–Si75"], "bonds_to_break": ["S108–H122", "O80–Si75"]}, "outcome": "One saddle was found on the path. Another proposed path has a saddle 0.16 eV lower in r²SCAN+rVV10, but was passed over, as its product was poorer or its other stages higher or not found.", "doubts": ["Some of these results are doubtful; see the notes after them."], "values": [{"quantity": "barrier, from the bound molecule to the highest saddle", "eV": {"r²SCAN+rVV10": 1.69, "HSE06-D3(BJ)": 1.73, "optB88-vdW": 1.68, "rev-vdW-DF2": 1.59, "ωB97M-V": 1.84}, "agreement": "The slab's 5 methods with dispersion span 0.25 eV, or 15% of r²SCAN+rVV10's value."}, {"quantity": "energy of the highest saddle, from the reactants apart", "eV": {"r²SCAN+rVV10": 0.64, "HSE06-D3(BJ)": 0.57, "optB88-vdW": 0.38, "rev-vdW-DF2": 0.6, "ωB97M-V": 0.79}, "agreement": "The slab's 5 methods with dispersion agree on the sign, and span 0.41 eV, or 64% of r²SCAN+rVV10's value."}, {"quantity": "reaction energy with all the products on the surface, from the reactants apart", "eV": {"r²SCAN+rVV10": -0.25, "HSE06-D3(BJ)": -0.36, "optB88-vdW": -0.42, "rev-vdW-DF2": -0.17, "ωB97M-V": -0.23}, "agreement": "The slab's 5 methods with dispersion agree on the sign, and span 0.25 eV, or 100% of r²SCAN+rVV10's value."}], "notes": ["Where two minima follow each other on the path, the saddle between them wasn't located. They can differ in conformation or in bonding."], "states": [{"state": "the saddle", "is": "a saddle", "energy_eV": 0.64, "lengths_Å": {"H122–O80": 1.2, "S108–Si75": 2.31, "S108–H122": 1.64, "O80–Si75": 1.85}, "angles_deg": {"S108–H122–O80": 129, "Si75–O80–H122": 87, "H122–S108–Si75": 63, "O80–Si75–S108": 75}, "imaginary_wavenumber_per_cm": 953, "bonded_neighbours_Å": {"Si75": "O73 1.65, O89 1.67, O64 1.68, O80 1.85, S108 2.31", "O80": "H122 1.20, Si79 1.64, Si75 1.85", "S108": "H122 1.64, C107 1.85, Si75 2.31", "H122": "O80 1.20, S108 1.64"}, "bader_charges_e": {"Si75": 3.25, "O80": -1.56, "S108": -0.62, "H122": 0.48, "sum over the atoms from the gas": 0.02}, "gap_eV": {"r²SCAN+rVV10": 5.04, "HSE06-D3(BJ)": 5.87}, "dipole_e_Å": -0.36}, {"state": "the path's end", "is": "a minimum", "energy_eV": -0.25, "lengths_Å": {"H122–O80": 0.98, "S108–Si75": 2.12, "S108–H122": 2.2, "O80–Si75": 3.51}, "bonded_neighbours_Å": {"Si75": "O73 1.61, O64 1.62, O89 1.64, S108 2.12", "O80": "H122 0.98, Si79 1.61", "S108": "C107 1.86, Si75 2.12", "H122": "O80 0.98"}, "bader_charges_e": {"Si75": 3.23, "O80": -1.48, "S108": -0.8, "H122": 0.61, "sum over the atoms from the gas": -0.04}, "gap_eV": {"r²SCAN+rVV10": 4.99, "HSE06-D3(BJ)": 5.79}, "dipole_e_Å": -0.34}], "notes_on_the_results": {"doubts": ["O80–Si75 parted between intermediate 1 and the path's end, where no saddle was located, so the saddles given are those of other parts of the step."]}}], "rates": {"about": "Rates are by transition-state theory, from each named method's energies on r²SCAN+rVV10's structures, with a value for each temperature. The spread is the range of the methods' logarithms. rev-vdW-DF2 and optB88-vdW are close kin, so their agreement shows little. Gases are ideal, with their translation, rigid rotation, symmetry number and spin. Calculated vibrations are r²SCAN+rVV10's harmonic ones, of the whole molecule and of the surface's light atoms that it engages. A small imaginary one counts as real, and any under 50 cm⁻¹ is raised to that. Estimated vibrations come from a rule of ours, which turns a gas's rigid motions into soft vibrations and is fitted to calculated ones, so their prefactors are only typical ones. On 919 calculated states, most of them outside that fit, it misses the free energy's thermal part by 12% on average (about 13-fold in a rate at 280 °C), and by far more with bulky ligands, so it's shifted to match a like calculated state where there is one. Every site is taken to cover 0.2 nm², to match the calculated one, to ignore its neighbours and to trap each molecule that strikes it while it's empty. Desorption follows from that by detailed balance. “At once” marks a constant over kT/h, about 10¹³ s⁻¹, where this theory fails and no spread is given. A reaction's rate is how fast an unreacted site is converted for good, if that were its only reaction. A product can fall back until its by-product leaves, or until a further step uses it up, which is assumed to take a second. Only the time that a site spends unreacted is counted, so a rate can exceed that step's. The rate includes the wait for a molecule, so it can't exceed the collisions, and methods that all reach that limit may still differ on the barrier. Tunnelling, other conformers and a weakly bound molecule's free gliding are left out, so the spread isn't the whole error. These are single steps on an ideal face, and not rates of growth.", "celsius": [150, 250, 350, 450], "gas_pressure_Pa": 10, "log10_collisions_with_a_site_per_second": [4.4, 4.3, 4.3, 4.3], "the_whole_molecule": {"vibrations": "calculated", "entropy_of_adsorption_J_per_mol_K_at_250_C_and_1_bar": -188, "desorption": {"log10_prefactor_per_second_at_250_C": 17.9, "arrhenius_activation_energy_eV_at_250_C": {"r²SCAN+rVV10": 0.93, "rev-vdW-DF2": 0.87, "optB88-vdW": 1.18, "HSE06-D3(BJ)": 1.05, "ωB97M-V": 0.93}, "log10_rate_constant_per_second": {"r²SCAN+rVV10": [6.9, 9.0, 10.4, 11.4], "rev-vdW-DF2": [7.5, 9.6, 10.9, 11.8], "optB88-vdW": [3.9, 6.6, 8.4, 9.7], "HSE06-D3(BJ)": [5.4, 7.8, 9.4, 10.6], "ωB97M-V": [6.8, 8.9, 10.4, 11.4], "spread": [3.6, 3.0, 2.5, 2.1]}}, "log10_share_of_sites_taken_if_it_did_not_react": {"r²SCAN+rVV10": [-2.5, -4.7, -6.1, -7.2], "rev-vdW-DF2": [-3.2, -5.2, -6.6, -7.6], "optB88-vdW": [-0.1, -2.3, -4.1, -5.4], "HSE06-D3(BJ)": [-1.1, -3.5, -5.2, -6.3], "ωB97M-V": [-2.4, -4.6, -6.1, -7.1], "spread": [3.1, 2.9, 2.5, 2.2]}}, "reactions": [{"equation": "OH* + HexSH → C₆H₁₃S* + H₂O", "vibrations": "calculated", "over_its_transition_state_from_the_bound_molecule": {"log10_prefactor_per_second_at_250_C": 12.3, "arrhenius_activation_energy_eV_at_250_C": {"r²SCAN+rVV10": 1.6, "rev-vdW-DF2": 1.48, "optB88-vdW": 1.55, "HSE06-D3(BJ)": 1.58, "ωB97M-V": 1.65}, "log10_rate_constant_per_second": {"r²SCAN+rVV10": [-6.7, -3.0, -0.6, 1.2], "rev-vdW-DF2": [-5.3, -2.0, 0.3, 2.0], "optB88-vdW": [-6.1, -2.6, -0.2, 1.6], "HSE06-D3(BJ)": [-6.5, -2.9, -0.5, 1.3], "ωB97M-V": [-7.4, -3.6, -1.0, 0.8], "spread": [2.1, 1.6, 1.3, 1.2]}}, "log10_reverse_rate_constant_per_second": {"r²SCAN+rVV10": [4.3, 5.5, 6.3, 6.9], "rev-vdW-DF2": [4.8, 5.9, 6.6, 7.2], "optB88-vdW": [4.9, 6.0, 6.7, 7.2], "HSE06-D3(BJ)": [3.9, 5.2, 6.0, 6.6], "ωB97M-V": [3.3, 4.7, 5.6, 6.3], "spread": [1.6, 1.3, 1.1, 0.9]}, "desorption_of_its_by_product": {"log10_prefactor_per_second_at_250_C": 14.3, "arrhenius_activation_energy_eV_at_250_C": {"r²SCAN+rVV10": 0.26, "rev-vdW-DF2": 0.24, "optB88-vdW": 0.27, "HSE06-D3(BJ)": 0.25, "ωB97M-V": 0.25}, "log10_rate_constant_per_second": {"r²SCAN+rVV10": [11.1, 11.8, 12.2, 12.4], "rev-vdW-DF2": [11.5, 12.0, 12.4, 12.6], "optB88-vdW": [11.0, 11.7, 12.1, 12.4], "HSE06-D3(BJ)": [11.3, 11.9, 12.3, 12.5], "ωB97M-V": [11.3, 11.9, 12.3, 12.5], "spread": [0.5, 0.3, 0.3, 0.2]}}, "log10_chance_that_a_colliding_molecule_reacts_before_it_leaves": {"r²SCAN+rVV10": [-13.5, -12.0, -11.0, -10.2], "rev-vdW-DF2": [-12.9, -11.5, -10.5, -9.8], "optB88-vdW": [-10.0, -9.2, -8.6, -8.1], "HSE06-D3(BJ)": [-11.9, -10.7, -9.9, -9.3], "ωB97M-V": [-14.1, -12.5, -11.4, -10.6], "spread": [4.1, 3.3, 2.8, 2.5]}, "log10_rate_per_site_per_second_if_it_were_the_only_reaction": {"r²SCAN+rVV10": [-9.2, -7.7, -6.7, -5.9], "rev-vdW-DF2": [-8.5, -7.2, -6.3, -5.6], "optB88-vdW": [-6.2, -4.8, -4.3, -3.9], "HSE06-D3(BJ)": [-7.6, -6.4, -5.6, -5.0], "ωB97M-V": [-9.8, -8.2, -7.1, -6.3], "spread": [3.6, 3.4, 2.8, 2.4]}}, {"equation": "HexSH → C₆H₁₃S* + H*, by S–H scission, opening one of the face's Si–O bonds", "note": "By r²SCAN+rVV10 at 150 °C its product mostly falls back, so its rate rests on the assumed further step, and would be higher if that is quicker.", "vibrations": "calculated and estimated", "over_its_transition_state_from_the_bound_molecule": {"log10_prefactor_per_second_at_250_C": 12.3, "log10_rate_constant_per_second": {"r²SCAN+rVV10": [-7.9, -4.0, -1.4, 0.5], "rev-vdW-DF2": [-6.7, -3.1, -0.6, 1.2], "optB88-vdW": [-7.8, -3.9, -1.3, 0.6], "HSE06-D3(BJ)": [-8.4, -4.5, -1.8, 0.2], "ωB97M-V": [-9.7, -5.5, -2.6, -0.6], "spread": [3.0, 2.4, 2.0, 1.8]}}, "log10_rate_per_site_per_second_if_it_were_the_only_reaction": {"r²SCAN+rVV10": [-12.9, -13.2, -13.4, -13.5], "rev-vdW-DF2": [-13.9, -14.0, -14.1, -14.1], "optB88-vdW": [-11.5, -11.6, -12.0, -12.4], "HSE06-D3(BJ)": [-11.6, -12.2, -12.5, -12.8], "ωB97M-V": [-13.2, -13.4, -13.6, -13.7], "spread": [2.4, 2.4, 2.1, 1.7]}}]}, "run_times": ["placing of the adsorbate's starts, by geometry alone: 5 s on 4 vCPUs (AMD EPYC).", "relaxations with a learned potential, and not DFT, 2 runs (122 atoms): 2 to 38 s each on one shared H100.", "anneals by molecular dynamics, and relaxations with a learned potential, and not DFT, 3 runs (119 to 122 atoms): 36 to 67 s each on one shared H100.", "search for poses with the learned potential PET-MAD-S 1.6.0 and D3 (122 atoms): 1,278 s on 16 vCPUs (Intel Xeon).", "r²SCAN+rVV10 relaxation, with the learned potential PET-MAD choosing the steps, 13 runs (101 to 122 atoms): 36 to 92 s each on 16 vCPUs (AMD EPYC, Intel Xeon).", "r²SCAN+rVV10 single point, with a search for lower electronic states, 18 runs (101 to 122 atoms): 45 to 98 s each on 16 vCPUs (AMD EPYC, Intel Xeon).", "r²SCAN+rVV10 relaxation of a molecule in the DFT code, with the learned potential PET-MAD choosing the steps, 2 runs (3 to 21 atoms): 21 to 31 s each on 8 vCPUs (AMD EPYC).", "r²SCAN+rVV10 single point of a molecule in the DFT code, with a search for lower electronic states, 2 runs (3 to 21 atoms): 17 to 28 s each on 8 vCPUs (AMD EPYC).", "search for the step's paths with the learned potential PET-MAD and D3(BJ), 2 runs (122 atoms): 3,743 to 3,913 s each on 16 vCPUs (AMD EPYC).", "first guesses at the step's saddles with the learned potential PET-MAD and D3(BJ), 2 runs (122 atoms): 340 to 380 s each on 16 vCPUs (AMD EPYC, Intel Xeon).", "searches for saddles and their ends with a learned potential, and not DFT, 6 runs (122 atoms): 43 to 339 s each on one shared H100.", "turning groups about their bonds, with no energies, 2 runs: 2 s each on 4 vCPUs (AMD EPYC).", "checks of the proposed structures with the learned potential PET-MAD and D3(BJ), 2 runs (122 atoms): 308 to 397 s each on 8 vCPUs (AMD EPYC).", "r²SCAN+rVV10 search for saddles and their ends in the DFT code, with the learned potential PET-MAD choosing the steps, 2 runs (122 atoms): 1,110 to 1,207 s each on 16 vCPUs (AMD EPYC).", "rev-vdW-DF2 single point, with a search for lower electronic states, 3 runs (101 to 122 atoms): 30 to 52 s each on 16 vCPUs (AMD EPYC).", "optB88-vdW single point, with a search for lower electronic states, 3 runs (101 to 122 atoms): 29 to 49 s each on 16 vCPUs (AMD EPYC).", "HSE06-D3(BJ) single point, with a search for lower electronic states, 3 runs (101 to 122 atoms): 13 to 16 s each on one H200.", "ωB97M-V single point, with a search for lower electronic states, 3 runs (101 to 122 atoms): 29 to 31 s each on one H200.", "rev-vdW-DF2 single point of a molecule in the DFT code, with a search for lower electronic states, 2 runs (3 to 21 atoms): 11 to 29 s each on 8 vCPUs (AMD EPYC).", "optB88-vdW single point of a molecule in the DFT code, with a search for lower electronic states, 2 runs (3 to 21 atoms): 13 to 29 s each on 8 vCPUs (AMD EPYC).", "HSE06-D3(BJ) single point of a molecule in the DFT code, with a search for lower electronic states (21 atoms): 12 s on one H200.", "ωB97M-V single point of a molecule in the DFT code, with a search for lower electronic states (21 atoms): 13 s on one H200.", "HSE06-D3(BJ) single point of a molecule in the DFT code, with a search for lower electronic states (3 atoms): 14 s on 8 vCPUs (AMD EPYC).", "ωB97M-V single point of a molecule in the DFT code, with a search for lower electronic states (3 atoms): 38 s on 8 vCPUs (AMD EPYC).", "rev-vdW-DF2 single points on 5 structures in the DFT code, with a search for lower electronic states (122 atoms): 195 s on 16 vCPUs (AMD EPYC).", "optB88-vdW single points on 5 structures in the DFT code, with a search for lower electronic states (122 atoms): 195 s on 16 vCPUs (AMD EPYC).", "HSE06-D3(BJ) single points on 5 structures in the DFT code, with a search for lower electronic states (122 atoms): 67 s on one H200.", "ωB97M-V single points on 5 structures in the DFT code, with a search for lower electronic states (122 atoms): 172 s on one H200.", "rev-vdW-DF2 single points on 3 structures in the DFT code, with a search for lower electronic states (122 atoms): 158 s on 16 vCPUs (AMD EPYC).", "optB88-vdW single points on 3 structures in the DFT code, with a search for lower electronic states (122 atoms): 126 s on 16 vCPUs (AMD EPYC).", "HSE06-D3(BJ) single points on 3 structures in the DFT code, with a search for lower electronic states (122 atoms): 38 s on one H200.", "ωB97M-V single points on 3 structures in the DFT code, with a search for lower electronic states (122 atoms): 90 s on one H200.", "r²SCAN+rVV10 force constants by finite differences in the DFT code, 11 runs (101 to 122 atoms): 150 to 981 s each on 16 vCPUs (AMD EPYC).", "r²SCAN+rVV10 force constants by finite differences in the DFT code, 2 runs (3 to 21 atoms): 55 to 807 s each on 8 vCPUs (AMD EPYC)."]}